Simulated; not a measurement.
{"formula": "TaTe4", "space_group": "P4/mcc", "property": "orbital make-up of the electronic states", "method": {"name": "r²SCAN+rVV10, with Löwdin's projections of the states", "program": "our DFT code", "known_error": "In our tests on 61 crystals, our DFT code and VASP agreed within 0.05 eV on a centre and 1 point on a share nine times in ten, but another choice of orbitals often changes a share by 10 to 60% of itself, and typically moves a centre by 0.1 eV, or by 0.3 for an early metal's d and 0.7 for a metal's p."}, "notes": ["Our DFT code projects the states on free atoms' orbitals, made orthogonal by Löwdin's method, and our own script averages over energy, so counts and shares are approximate.", "A shell's centre is the mean energy of the middle 80% of its filled states, over all its element's atoms, and its marks are the means around their 10% and 90% points. Its count includes its share of the bonds, so a formally empty shell has one too.", "Energies are from the Fermi level, and states are counted down to −17 eV. A shell may have gaps between its marks, so its centre is a mean and needn't be a level. Weight in a distant band can pull a mark far out, and the centre too.", "Densities of states are of both spins, and are converged to about 5%, except beside narrow peaks and in dips. Those at the Fermi level are averaged over about 0.1 eV, so beside a steep edge they take in its tail.", "The rest of the states lies in shells that aren't named, such as most elements' outer s, or in no orbital, as between the atoms. Most metals' empty p shells aren't projected on, so their neighbours' counts and shares take in part of that weight.", "These states are calculated without spin–orbit coupling, which would split Ta 5d and Te 5p.", "The remaining notes are on the crystal's structure and ground state.", "A real form can lie above another if it is made at high pressure or temperature. DFT can also misrank two forms, as r²SCAN puts rutile above anatase, and hcp Co above bcc."], "values": {"filled_shells": {"Ta 5d": {"electrons_per_atom": 4.1, "centre_eV": -3.13, "lower_mark_eV": null, "upper_mark_eV": -1.1}, "Te 5s": {"electrons_per_atom": 1.9, "centre_eV": -11.78, "lower_mark_eV": -13.5, "upper_mark_eV": -7.2}, "Te 5p": {"electrons_per_atom": 4.1, "centre_eV": -3.54, "lower_mark_eV": -6.5, "upper_mark_eV": -1.4}}, "states_at_the_fermi_level_per_eV_per_atom": 0.28, "mean_states_per_eV_per_atom_in_ranges_from_the_fermi_level": {"−1.5 to 0 eV": 0.33, "−0.3 to 0 eV": 0.26, "0 to 0.3 eV": 0.35, "0 to 1.5 eV": 0.5}, "shares_at_the_fermi_level_percent": {"Te 5p": 62, "Ta 5d": 31, "Te 5s": 3, "the rest": 4}, "states_at_the_fermi_level_per_eV_per_atom_of_its_element": {"Ta 5d": 0.43, "Te 5s": 0.012, "Te 5p": 0.21}}, "structure": {"cell": {"a": 6.55, "c": 6.86}, "sites": [["Ta", "2a", 0, 0, 0.25], ["Te", "8m", 0.142, 0.3243, 0]], "relaxed_in": "r²SCAN+rVV10", "starting_structure": "a calculated one from the Materials Project"}, "ground_state": {"method": "r²SCAN+rVV10", "program": "our DFT code", "energy_above_hull_meV_per_atom": 17, "magnetic_order": "none"}, "notes_on_the_results": {"notes": ["Part of Ta 5d lies far down, among the s bands, which pull its lower mark down to −8.3 eV, so that isn't given as a value.", "Within 1.5 eV of the Fermi level the density of states, per eV and atom and averaged over about 0.1 eV, is highest (0.94) at the upper end of that range. Within 1.5 eV of the Fermi level it is lowest (0.21) at −0.80 eV.", "The remaining notes are on the crystal's structure and ground state.", "The crystal lies 17 meV per atom above another structure of this formula, one from the Materials Project in space group P4/ncc."]}, "run_times": {"this_property": ["Our DFT code, r²SCAN+rVV10 single point with density of states (10 atoms, 180 k-points, 10×10×10 k-mesh for the density of states): 21 s on 16 vCPUs (AMD EPYC)."]}}